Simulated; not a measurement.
{"formula": "Sc3CSb", "space_group": "Pm-3m", "property": "phonon spectrum", "method": {"name": "harmonic phonons by finite displacements in r²SCAN", "program": "Our DFT code for the forces and phonopy 4.13 for the interpolation, with our own scripts for the force constants and sums", "known_error": "In our tests of r²SCAN, 11 of 136 crystals with a measured structure had an imaginary mode, and in 7 crystals whose lowest mode was at 20i to 73i cm⁻¹, VASP's lay within 9 cm⁻¹ of it."}, "notes": ["The force constants are from frozen waves at 6 distinct wavevectors, on a superlattice that is at least 15 Å across. The softest waves were calculated again with more k-points.", "The electrons are smeared by 0.15 eV, which weakens any anomaly that comes from the Fermi surface.", "The zone's boundary is listed only where a wave doubles the cell.", "In a metal an imaginary mode can depend on the functional: in our test on a compound without moments, one of about 70i cm⁻¹ in r²SCAN was a real 75 in PBEsol.", "The k-points can move a metal's low modes far: in our tests a denser mesh raised one by half in one metal, and made a large imaginary one real in another.", "The dispersion's lines are in the reciprocal axes of the conventional cell, and run from Γ up to the wave that doubles the primitive cell. A point with * is interpolated, which is least sure for the lowest branches, and can make a real mode imaginary.", "A negative frequency is an imaginary one.", "The values leave out spin–orbit coupling."], "caution": "Some of these results are doubtful; see the notes after them.", "structure": {"cell": {"a": 4.513}, "sites": [["Sc", "3c", 0, 0.5, 0.5], ["C", "1b", 0.5, 0.5, 0.5], ["Sb", "1a", 0, 0, 0]], "relaxed_in": "r²SCAN", "starting_structure": "a calculated one, made by putting other elements into a structure from the Materials Project or the Crystallography Open Database and relaxing it with the learned potential PET-OMat"}, "values": {"has_imaginary_modes": true, "most_imaginary_frequency_cm-1": -47, "most_imaginary_at": "M", "highest_frequency_cm-1": 542, "optical_frequencies_at_gamma_cm-1": [134, 134, 134, 209, 209, 209, 261, 261, 261, 507, 507, 507], "frequencies_at_zone_boundary_cm-1": {"M": [-47, 103, 103, 106, 165, 165, 175, 175, 210, 217, 273, 346, 497, 521, 521], "R": [103, 103, 103, 105, 105, 105, 179, 179, 179, 278, 278, 348, 508, 508, 508], "X": [103, 103, 123, 138, 139, 139, 170, 185, 185, 255, 255, 300, 491, 491, 542]}, "dispersion_cm-1": {"(ζ, 0, 0)": {"ζ = 0": [0, 0, 0, 134, 134, 134, 209, 209, 209, 261, 261, 261, 507, 507, 507], "ζ = 1/8*": [33, 33, 59, 135, 135, 140, 203, 208, 208, 260, 260, 268, 505, 505, 506], "ζ = 1/4*": [66, 66, 98, 135, 135, 154, 183, 202, 202, 258, 258, 284, 499, 499, 513], "ζ = 3/8*": [92, 92, 117, 136, 136, 154, 166, 192, 192, 255, 255, 297, 493, 493, 531], "ζ = 1/2": [103, 103, 123, 138, 139, 139, 170, 185, 185, 255, 255, 300, 491, 491, 542]}, "(ζ, ζ, 0)": {"ζ = 0": [0, 0, 0, 134, 134, 134, 209, 209, 209, 261, 261, 261, 507, 507, 507], "ζ = 1/8*": [47, 53, 77, 135, 138, 143, 198, 205, 206, 259, 261, 273, 500, 503, 508], "ζ = 1/4": [85, 88, 113, 132, 139, 160, 170, 193, 200, 249, 266, 301, 496, 499, 514], "ζ = 3/8*": [63, 103, 105, 109, 159, 163, 163, 180, 208, 231, 272, 332, 498, 510, 520], "ζ = 1/2": [-47, 103, 103, 106, 165, 165, 175, 175, 210, 217, 273, 346, 497, 521, 521]}, "(ζ, ζ, ζ)": {"ζ = 0": [0, 0, 0, 134, 134, 134, 209, 209, 209, 261, 261, 261, 507, 507, 507], "ζ = 1/8*": [61, 61, 90, 137, 137, 147, 193, 203, 203, 260, 260, 277, 499, 499, 510], "ζ = 1/4*": [95, 95, 114, 119, 119, 153, 191, 191, 191, 262, 262, 312, 500, 500, 510], "ζ = 3/8*": [96, 96, 104, 104, 107, 116, 183, 183, 194, 271, 271, 341, 507, 508, 508], "ζ = 1/2": [103, 103, 103, 105, 105, 105, 179, 179, 179, 278, 278, 348, 508, 508, 508]}}, "density_of_states": {"bin_width_cm-1": 40, "percent_of_modes": [0, 3, 22, 14, 16, 6, 13, 3, 3, 0, 0, 0, 17, 3], "percent_imaginary": 0.1}, "mean_frequency_cm-1": null, "zero_point_energy_meV_per_atom": null, "vibrational_entropy_J_per_K_mol_atoms": null, "isochoric_heat_capacity_J_per_K_mol_atoms": null}, "ground_state": {"method": "r²SCAN", "program": "our DFT code", "energy_above_hull_meV_per_atom": 0, "magnetic_order": "none"}, "notes_on_the_results": {"notes": ["There are imaginary modes at 1 of the 6 wavevectors that were calculated. The lowest calculated mode is 47i cm⁻¹ at M. It has 100% of its kinetic energy on Sc. Sc moves furthest. So the crystal, as calculated, would distort at 0 K, unless zero-point motion prevents it. Heat can make such a structure stable, which harmonic phonons can't show.", "The sums over the modes don't count as values, since they need every mode to be real. With every imaginary mode, which is 0.1% of all, taken as a real one of the same size, the sums over the zone give a mean frequency of 240 cm⁻¹, a zero-point energy of 44.6 meV per atom, and at 298 K an entropy of 27.6 and a heat capacity of 21.8 J/(K·mol of atoms). The lowest gap in the spectrum runs from 210 to 217 cm⁻¹."]}, "run_times": {"this_property": ["Our DFT code, r²SCAN single point, 2 runs (5 atoms): 13 s (1,024 k-points) and 25 s (3,456 k-points) on 4 vCPUs (Intel Xeon).", "Our DFT code, r²SCAN single point, 17 runs: from 19 s (5 atoms, 1,024 k-points) to 2.2 min (20 atoms, 256 k-points) on 16 vCPUs (Intel Xeon), summing to 17 min.", "phonopy, phonon spectrum and thermal properties from given force constants (5 atoms): 1 s on 4 vCPUs (AMD EPYC).", "phonopy, phonon density of states from given force constants (5 atoms): 3 s on 4 vCPUs (AMD EPYC).", "phonopy, phonon dispersion from given force constants (5 atoms): 2 s on 4 vCPUs (AMD EPYC).", "Together these used 4.7 vCPU-hours."]}}